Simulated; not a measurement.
{"formula": "CaZn2(O2)(PO4)2", "space_group": "Pbcn", "property": "orbital make-up of the electronic states", "method": {"name": "r²SCAN, with Löwdin's projections of the states", "program": "our DFT code", "known_error": "In our tests on 61 crystals, our DFT code and VASP agreed within 0.05 eV on a centre and 1 point on a share nine times in ten, but another choice of orbitals often changes a share by 10 to 60% of itself, and typically moves a centre by 0.1 eV, or by 0.3 for an early metal's d and 0.7 for a metal's p."}, "notes": ["Our DFT code projects the states on free atoms' orbitals, made orthogonal by Löwdin's method, and our own script averages over energy, so counts and shares are approximate.", "A shell's centre is the mean energy of the middle 80% of its filled states, over all its element's atoms, and its marks are the means around their 10% and 90% points. Its count includes its share of the bonds, so a formally empty shell has one too.", "What a shell has below the lowest energy that is counted, as in the 2s bands of N, O and F, is left out, so its count can be short.", "In our tests against measurement (in arXiv:1505.05245 and arXiv:2007.11150), r²SCAN put the d states of Zn and Cd 1.6 to 3.2 eV too high.", "Energies are from the valence-band top, and states are counted down to −12 eV, or −17 for Zn 3d. A shell may have gaps between its marks, so its centre is a mean and needn't be a level. Weight in a distant band can pull a mark far out, and the centre too.", "The shares of the highest filled and the lowest empty state are means over any states that are degenerate with them. Those within 0.3 eV can differ, since a flatter band nearby can outweigh that state.", "The rest of the states lies in shells that aren't named, such as most elements' outer s, or in no orbital, as between the atoms. Most metals' empty p shells aren't projected on, so their neighbours' counts and shares take in part of that weight.", "The empty d shell of Ca is projected on for the shares, and not for the counts.", "The d shell of Ca is wide enough to take in part of the neighbours' states, so its weight in the filled states can be too high.", "The remaining notes are on the crystal's structure and ground state.", "Where the moments lie on non-metals, the gap in r²SCAN can be far narrower than a hybrid functional's.", "r²SCAN can choose the wrong magnetic order, or give one to a crystal that really has none."], "values": {"filled_shells": {"Zn 3d": {"electrons_per_atom": 9.9, "centre_eV": -3.9, "lower_mark_eV": -5.5, "upper_mark_eV": -1.9}, "P 3p": {"electrons_per_atom": 1.0, "centre_eV": -4.86, "lower_mark_eV": -6.2, "upper_mark_eV": -2.3}, "O 2p": {"electrons_per_atom": 4.9, "centre_eV": -3.09, "lower_mark_eV": -7.2, "upper_mark_eV": -0.4}}, "shares_within_0.3_eV_of_the_valence_band_top_percent": {"O 2p": 89, "Zn 3d": 9, "Ca 3d": 1, "the rest": 1}, "shares_within_0.3_eV_of_the_conduction_band_bottom_percent": {"O 2p": 97, "Ca 3d": 1, "the rest": 2}, "shares_of_the_highest_filled_state_percent": {"O 2p": 88, "Zn 3d": 10, "the rest": 1}, "shares_of_the_lowest_empty_state_percent": {"O 2p": 96, "Ca 3d": 2, "the rest": 2}}, "structure": {"cell": {"a": 16.463, "b": 7.43, "c": 6.655}, "sites": [["Ca", "4c", 0, 0.1215, 0.25], ["Zn", "8d", 0.2132, 0.4875, 0.2171], ["P", "8d", 0.1491, 0.1768, 0.9608], ["O", "8d", 0.0225, 0.4392, 0.4783], ["O", "8d", 0.0738, 0.0581, 0.9535], ["O", "8d", 0.1424, 0.2853, 0.1589], ["O", "8d", 0.1552, 0.2948, 0.7748], ["O", "8d", 0.2275, 0.0561, 0.9702]], "relaxed_in": "r²SCAN", "starting_structure": "a calculated one from the Alexandria database"}, "ground_state": {"method": "r²SCAN", "program": "our DFT code", "energy_above_hull_meV_per_atom": 35, "magnetic_order": "antiferromagnetic"}, "run_times": {"this_property": ["Our DFT code, r²SCAN single point with density of states, 2 runs (60 atoms, 48 k-points, 288-point k-mesh for the density of states, spin-polarised): 7.8 to 13 min each on 16 vCPUs (Intel Xeon).", "Of these, the runs added for the analysis of the shells (methods run: r²SCAN) used 3.4 vCPU-hours.", "Of these, the runs added for the analysis of the band edges (methods run: r²SCAN) used 2.1 vCPU-hours.", "A calculation may also rest on runs that weren't added for it."]}}